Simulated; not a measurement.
{"formula": "PdSeICl", "space_group": "P-1", "property": "spin–orbit splittings at the band edges", "method": {"name": "r²SCAN with spin–orbit coupling", "program": "dft", "known_error": "In our tests on 11 semiconductors with no atom heavier than tellurium, r²SCAN's split-off energies were typically 5% under the measured ones (in Carrier and Wei, arXiv:cond-mat/0403409), while its gaps are usually too narrow, and its spin splittings have had only one test against measurement (Sakano et al., arXiv:1205.3005)."}, "notes": ["The bands, and so the gap, were made self-consistent with spin–orbit coupling, with no atom moved.", "The crystal has an inversion, which with time reversal keeps every level twofold, so no band's spins are split.", "Coordinates of k are in the reciprocal axes of the conventional cell."], "caution": "The crystal's structure or ground state is in some doubt; see the notes after the results.", "structure": {"cell": {"a": 4.111, "b": 6.599, "c": 8.778, "alpha": 113.87, "beta": 93.08, "gamma": 98.61}, "sites": [["Pd", "2i", 0.2385, 0.2525, 0.5038], ["Se", "2i", 0.3556, 0.6559, 0.6573], ["I", "2i", 0.2883, 0.2856, 0.0731], ["Cl", "2i", 0.1271, 0.8535, 0.3211]], "relaxed_in": "r²SCAN+rVV10", "starting_structure": "a calculated one, made by putting other elements into a structure from the Materials Project or the Crystallography Open Database and relaxing it with the learned potential PET-OMat"}, "values": {"r²SCAN_gap_without_the_coupling_eV": 0.75, "r²SCAN_gap_with_the_coupling_eV": 0.71, "valence_top_at": "near k = (−0.09, 0.08, 0.1)", "conduction_bottom_at": "near k = (0.43, 0.07, 0)", "valence_spin_splitting_meV": 0, "valence_spin_splitting_coefficient_α_eV_Å": 0, "conduction_spin_splitting_meV": 0, "conduction_spin_splitting_coefficient_α_eV_Å": 0}, "ground_state": {"method": "r²SCAN+rVV10", "program": "dft", "energy_above_hull_meV_per_atom": 31, "magnetic_order": "none"}, "notes_on_the_results": {"notes": ["Without the coupling, neither edge is a threefold level that lies clear of the other bands, so no split-off energy is given.", "The remaining notes are on the crystal's structure and ground state.", "The crystal's relaxation moved far from the starting structure.", "In our tests on compounds of Rh, Ir, Pd, Pt or Au with oxygen or a halogen, so narrow a gap in r²SCAN+rVV10 was typically 45 to 65% narrower than HSE06's, which may itself be too wide."]}, "run_times": {"this_property": ["r²SCAN single point (8 atoms, 60 k-points): 21 s on 4 vCPUs (Intel Xeon).", "r²SCAN single point (8 atoms, 200 k-points): 14 s on 16 vCPUs (Intel Xeon).", "r²SCAN single point with band energies (8 atoms, 112 k-points, bands at 347 k-points): 7 s on 16 vCPUs (AMD EPYC).", "r²SCAN single point with band energies, 2 runs (8 atoms, 112 k-points): 18 s (bands at 15 k-points) and 25 s (bands at 45 k-points) on 4 vCPUs (Intel Xeon).", "r²SCAN+SOC single point with band energies (8 atoms, 72 k-points, with a search for the band edges over many further k-points): 27 s on 16 vCPUs (Intel Xeon).", "Together these used 17 vCPU-minutes."]}}